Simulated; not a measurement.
{"formula": "CoPt3", "space_group": "Pm-3m", "property": "relaxed structure and ground state", "method": {"name": "B3LYP", "program": "dft", "in_general": "The crystal is relaxed with density functional theory in a plane-wave PAW code, using B3LYP, a hybrid functional that was fitted to molecules, with a fifth of exact exchange, with spin. DFT starts from a learned potential's guess (PET-MAD or PET-OMat) where that lies near the starting structure, and from the starting structure too where the guess goes far. A few collinear magnetic orders are tried wherever a moment survives, and the relaxation keeps the starting symmetry unless such an order lowers it. All this is at 0 K, for perfectly ordered crystals, without zero-point energy, spin–orbit coupling, a Hubbard U or long-range dispersion forces. Here r²SCAN relaxes each crystal first and searches its magnetic orders. B3LYP then relaxes it again on a coarser k-mesh, and its energy is corrected to the usual mesh by the change that r²SCAN shows between the two. In HSE06, where we tested it, that leaves an error of about 2 meV per atom in an insulator, and up to 20 in a metal. Where both functionals give a crystal no moments and a gap of over 0.15 eV, and r²SCAN shows that the coarser mesh displaces its structure, that is corrected in the same way.", "caveats": ["In a magnetic alloy or element, B3LYP has several states of the d orbitals, and one of lower symmetry may lie below this one. In our tests in HSE06 one did in four of eight such metals, by 0.04 to 0.21 eV per atom. Opposed spins can themselves lower the symmetry and reach such a state, so the difference between the two orders may be off by as much.", "The hcp Co that was compared keeps the crystal's symmetry. In our tests in HSE06, a state of its d orbitals with lower symmetry lay up to 0.11 eV per atom below that, though still above fcc Co."]}, "notes": ["In a magnetic alloy or element, B3LYP has several states of the d orbitals, and one of lower symmetry may lie below this one. In our tests in HSE06 one did in four of eight such metals, by 0.04 to 0.21 eV per atom. Opposed spins can themselves lower the symmetry and reach such a state, so the difference between the two orders may be off by as much.", "B3LYP began from r²SCAN's result, and ran on a coarser k-mesh. Its energy is corrected to the usual mesh by the change that r²SCAN shows between the two, which in a metal leaves it uncertain by 5 to 20 meV per atom.", "The hcp Co that was compared keeps the crystal's symmetry. In our tests in HSE06, a state of its d orbitals with lower symmetry lay up to 0.11 eV per atom below that, though still above fcc Co."], "structure": {"cell": {"a": 3.952}, "sites": [["Co", "1a", 0, 0, 0], ["Pt", "3c", 0, 0.5, 0.5]], "relaxed_in": "B3LYP", "starting_structure": "a measured one from the Crystallography Open Database", "before_relaxation": {"space_group": "Pm-3m", "cell": {"a": 3.831}, "sites": [["Co", "1a", 0, 0, 0], ["Pt", "3c", 0, 0.5, 0.5]]}}, "values": {"volume_Å3_per_atom": 15.43, "density_g_per_cm3": 17.34, "formation_energy_eV_per_atom": -0.285, "band_gap_eV": 0.0, "magnetic_order": "ferromagnetic", "net_spin_moment_μB_per_formula_unit": 3.5, "largest_atomic_spin_moment_μB": 2.44}, "measured": ["Measured at an unlisted temperature: a = 3.831 Å (Geisler and Martin, Journal of Applied Physics 23, 375, 1952; COD 1524398). The relaxed volume is 9.8% larger."], "notes_on_the_results": {"notes": ["Relaxed CoPt₃: space group Pm-3m, 4 atoms in the primitive cell, 15.43 Å³ per atom, 17.34 g/cm³", "Neighbours: Co has 12 Pt at 2.79 Å [cuboctahedron]. Pt has 4 Co at 2.79 Å and 8 Pt at 2.79 Å [cuboctahedron]. The shortest Co–Co distance is 3.95 Å.", "Formation energy: −0.285 eV per atom, from ferromagnetic fcc Co (space group Fm-3m; B3LYP puts this form 191 meV per atom lower than hcp Co) and fcc Pt (space group Fm-3m, ferromagnetic in the lowest state that our search found in B3LYP, unlike the real metal).", "Magnetism: ferromagnetic, with a net moment of 3.50 μB per formula unit (μ₀M = 0.662 T). The moments within atomic spheres, whose radii are about 0.4 of each atom's shortest bond and so grow with it, are Co 2.44, Pt 0.41 μB. r²SCAN searched the magnetic orders from six collinear starts, and its best with opposed spins was then relaxed in B3LYP too. In B3LYP that lies 138 meV per Co above parallel spins, give or take 80 on these k-meshes. In r²SCAN itself, the best order with opposed spins lies 50 meV per Co above parallel spins.", "r²SCAN had relaxed the crystal to 14.50 Å³ per atom.", "Band gap (B3LYP): none, so it is a metal."]}, "run_times": {"this_calculation": ["r²SCAN single point, 14 runs: from 3 s (4 atoms, 9×9×9 k-mesh, light settings) to 63 s (8 atoms, 810 k-points, spin-polarised) on 4 vCPUs (Intel Xeon), summing to 3.8 min.", "r²SCAN single point (16 atoms, 256 k-points, spin-polarised, light settings): 11 s on 16 vCPUs (AMD EPYC).", "r²SCAN relaxation (4 atoms, 686 k-points, spin-polarised, 4 steps): 11 s on 4 vCPUs (Intel Xeon).", "r²SCAN relaxation (4 atoms, 3,456 k-points, spin-polarised, 4 steps): 35 s on 16 vCPUs (AMD EPYC).", "r²SCAN single point (8 atoms, 810 k-points, spin-polarised): 58 s on 16 vCPUs (Intel Xeon).", "B3LYP single point, 4 runs (spin-polarised): from 47 s (4 atoms, 432 k-points) to 12 min (8 atoms, 216 k-points) on 16 vCPUs, summing to 19 min.", "B3LYP relaxation, 2 runs (spin-polarised): 8.6 min (4 atoms, 432 k-points, 8 steps) and 12 min (8 atoms, 216 k-points, 6 steps) on 16 vCPUs (AMD EPYC).", "Together these used 11 vCPU-hours."]}}